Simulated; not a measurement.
{"formula": "LaNiZnGa2", "space_group": "Imm2", "property": "optical response and colour of a metal", "method": {"name": "r²SCAN", "program": "dft", "known_error": "In our tests on 21 metals, its reflectance near 633 nm missed the measured one by 4 percentage points in the median, but by 19 to 28 in copper, TiN and AuAl₂, and in an earlier test by 38 in VN."}, "notes": ["The spectrum is that of independent particles, without local fields or spin–orbit coupling. The free electrons' damping isn't calculated, but taken as 0.1 eV. The transitions between bands are smeared by 0.1 eV, and their lifetimes, which would smooth peaks and dips, are left out.", "A reflectance is a flat surface's at normal incidence, and the colour is that of its mirror reflection in daylight. They and ε are means over polarisations. The film is free-standing and has that mean ε, and the sunlight is AM1.5G. The sphere is far smaller than the wavelength, and a value for a range is a mean over photon energy. The dip is the lowest clear local minimum from 390 to 750 nm, and its place is only rough.", "r²SCAN misplaces the f levels of La, so the transitions from or to them are unreliable.", "The lowest plasmon is taken as the first energy at which ε₁ rises through zero with an ε₂ under 2, or under 5 if that zero is sharp. The strongest peak of energy loss can lie far higher. Over 8 eV ε₁ often grazes zero, so the plasmon can be many eV wide, and another zero could have counted. Its energy hasn't been tested against measurement."], "structure": {"cell": {"a": 4.256, "b": 4.256, "c": 10.257}, "sites": [["La", "2a", 0, 0, 0], ["Ni", "2a", 0, 0, 0.3742], ["Zn", "2b", 0, 0.5, 0.2548], ["Ga", "2a", 0, 0, 0.6044], ["Ga", "2b", 0, 0.5, 0.7592]], "relaxed_in": "r²SCAN", "starting_structure": "a calculated one from the Alexandria database"}, "values": {"unscreened_plasma_energy_of_free_electrons_eV": 4.78, "least_unscreened_plasma_energy_over_polarisations_eV": 4.36, "polarisation_of_plasmon_and_onset": "along a", "lowest_plasmon_eV": 13.53, "interband_onset_eV": null, "reflectance_percent": {"450 nm": 52, "550 nm": 50, "633 nm": 54, "650 nm": 56}, "permittivity_at_633_nm": {"ε1": -3.8, "ε2": 16}, "dip_in_reflectance": {"wavelength_nm": 550, "reflectance_percent": 50}, "interband_ε2": {"0.5 eV": 66, "0.75 eV": 47, "1 eV": 34, "1.25 eV": 26, "1.5 eV": 20, "2 eV": 15, "3 eV": 12, "5 eV": 8.3}, "plasmonic_quality_−ε1/ε2_at_633_nm": 0.24, "colour_CIELAB": {"L*": 76, "a*": 3, "b*": -1, "C*": 3}, "sunlight_absorbed_by_an_opaque_piece_percent": 39, "daylight_through_a_10_nm_film_percent": 29, "width_of_hyperbolic_range_eV": 0.0, "absorption_of_a_small_sphere_in_water_um2_per_um3": {"400 to 700 nm": 18, "700 to 1350 nm": 5.7}, "mean_interband_ε2_from_800_to_2500_nm": 36}, "ground_state": {"method": "r²SCAN", "program": "dft", "energy_above_hull_meV_per_atom": 47, "magnetic_order": "none"}, "notes_on_the_results": {"notes": ["The free electrons' plasma energy is 4.78 eV (5.0 along a, 4.9 along b and 4.4 along c). The plasmon is given for light polarised along a, where the crystal conducts best. That polarisation's ε₁ first rises through zero at 3.35 eV, but with an ε₂ of 8.4 that is too damped to count as a plasmon. The lowest zero that is sharp, or has little loss, is the plasmon at 13.53 eV.", "For light polarised along a, the ε₂ of the transitions between bands is already over 1 at 0.3 eV, the lowest energy that is looked at, so no onset is given. A clear window, in which it stays under 1 just above the plasmon, is looked for only where the plasmon lies under 5 eV.", "At 633 nm, by axis, ε is −3.9 + 17i along a, −5.5 + 19i along b and −1.9 + 10i along c. Depending on the polarisation, it reflects 56% along a, 59% along b and 47% along c, a contrast of 12 points.", "The absorption of a small sphere of it in water has no strong, clear peak between 0.5 and 5 eV, but rises to 64 μm² per μm³ by 5 eV. The sphere's plasmon needs ε₁ near −3.5 and a small ε₂.", "From 3.36 eV to 4.28 eV, ε₁ is negative for one polarisation and positive for another, and that is the widest of several such stretches. But to count as hyperbolic it has to be larger in size than ε₂ in both, and no such range is 0.05 eV wide. Within that stretch it comes nearest at 3.75 eV, where ε is 1.1 + 10i along a, −1.3 + 12i along b and 0.23 + 9.4i along c."]}, "run_times": {"this_property": ["r²SCAN single point with independent-particle optics (5 atoms, 600 k-points, 80 bands, k·p interpolation between the k-points): 76 s on 4 vCPUs (AMD EPYC)."]}}